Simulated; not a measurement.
{"formula": "DyNiSb2", "space_group": "P4/nmm", "property": "surface energy and work function", "of": {"face": "(0 0 1)", "termination": "half a plane of Sb, with Dy at 2.46 Å beneath it as cut"}, "method": {"name": "r²SCAN on a slab", "program": "our DFT code", "known_error": "In our r²SCAN tests, work functions were 0.2 eV too low on average and up to 0.7 (37 faces of 16 crystals), and five elements' mean surface energies within 21% of measurement; compounds' are untested."}, "notes": ["The surface stress is rough: in our test on one face of a metal, it went from 0.8 to 1.9 N/m with the mesh and the thickness.", "The cut leaves half of one plane on each side, and a face that ends in a whole plane can have very different values.", "The cut breaks 21.3 Dy–Sb (3.28 Å) and 10.7 Sb–Sb (3.06 Å) bonds per nm², for the two new faces together.", "The slab is bare and stoichiometric. A learned potential (PET-OMat) chose its cut and starting positions, from which r²SCAN relaxed it. A reconstruction may have been missed, and no other thickness was tried.", "The values leave out spin–orbit coupling.", "The remaining notes are on the crystal's structure and ground state.", "Dy is calculated as trivalent, with its 4f electrons held in the core, so their moment and levels are left out. Its PAW file is pslibrary's, regenerated with an added f projector that was set by agreement with VASP.", "The ground state's values with spin–orbit coupling are our DFT code's without it, plus the changes that VASP finds in r²SCAN, since our DFT code can't add it with our PAW files that hold 4f electrons in the core."], "structure": {"origin_choice": 2, "cell": {"a": 4.331, "c": 9.403}, "sites": [["Dy", "2c", 0.25, 0.25, 0.2384], ["Ni", "2a", 0.75, 0.25, 0], ["Sb", "2b", 0.75, 0.25, 0.5], ["Sb", "2c", 0.25, 0.25, 0.8616]], "relaxed_in": "r²SCAN", "starting_structure": "a calculated one from the Materials Project", "slab": {"atoms": 32, "thickness_A": 18.8, "surface_cell": {"a": 4.33, "b": 8.66, "gamma": 90.0}}}, "values": {"surface_energy_J_per_m2": 0.77, "work_function_eV": 4.69, "tensile_surface_stress_averaged_over_directions_N_per_m": 1.1, "outer_atoms_move_out_from_slab_middle_A": {"Sb": {"least": -0.19, "greatest": 0.16}}}, "ground_state": {"method": "r²SCAN", "program": "our DFT code", "energy_above_hull_meV_per_atom": 62, "magnetic_order_without_4f_moments": "none"}, "notes_on_the_results": {"notes": ["Another cut of this face gives 0.85 J/m², as the mean of its two sides."]}, "run_times": {"this_property": ["The learned potential PET-OMat, first guess at the structure, which DFT may not use (8 atoms): 6 s on 4 vCPUs (Intel Xeon).", "The learned potential PET-OMat, screening and relaxations of candidate slabs, 3 runs (at most 112 atoms): from 34 s (1 face) to 2.9 min (12 faces) on 16 vCPUs (Intel Xeon), summing to 4.1 min.", "Our DFT code, r²SCAN relaxation in a fixed cell, 4 runs (cell with vacuum): from 39 s (16 atoms, 81 k-points, 4 steps) to 1.7 min (32 atoms, 45 k-points, 5 steps) on 16 vCPUs (Intel Xeon), summing to 5.0 min.", "Our DFT code, r²SCAN single point, 5 runs: from 29 s (16 atoms, 169 k-points, cell with vacuum) to 81 s (32 atoms, 91 k-points, cell with vacuum) on 16 vCPUs (Intel Xeon), summing to 4.0 min.", "Our DFT code, r²SCAN single point, 3 runs (8 atoms): from 55 s (1,183 k-points) to 3.2 min (1,326 k-points) on 4 vCPUs (Intel Xeon), summing to 5.5 min.", "Together these used 3.9 vCPU-hours.", "These runs were for 4 cuts of its faces together."]}}